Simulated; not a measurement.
{"formula": "HgPuI2", "space_group": "R3m", "property": "band gap", "method": {"name": "HSE06, without phonons or spin–orbit coupling", "program": "dft"}, "notes": ["HSE06 exaggerates a metal's splitting of the spins, and can make a half-metal of one that really has no such gap, or no moments.", "The calculation keeps the crystal's symmetry, so it could miss a gap that needs orbitals or charges to order, or atoms to pair.", "The remaining notes are on the crystal's structure and ground state.", "A partly filled 5f shell has several states in r²SCAN, and a calculation can end in one that is up to 0.1 eV per atom above the lowest, with another gap and another ranking of the magnetic orders. In our tests, r²SCAN's volumes for metals with moments on plutonium ran from 6% too small to 10% too large.", "The ground state's moments on plutonium are the spins alone, without the orbital moments that spin–orbit coupling brings. The real moments on plutonium, and their order, may be quite different, and in many such metals they vanish.", "DFT can miss strong correlation in the 5f bands of plutonium, so the real states at the Fermi level may be quite different.", "Without a U, r²SCAN+rVV10 can turn an insulating oxide or halide with moments into a metal.", "r²SCAN+rVV10 can give a metal moments that are too large, or that the real one lacks, and can choose the wrong order."], "caution": "Some of these results are doubtful; see the notes after them.", "values": {"band_gap_eV": 0.0, "gap_of_one_spin_eV": 2.81}, "structure": {"cell": {"a": 4.124, "c": 30.572}, "sites": [["Hg", "3a", 0, 0, 0], ["Pu", "3a", 0, 0, 0.1673], ["I", "3a", 0, 0, 0.568], ["I", "3a", 0, 0, 0.7666]], "relaxed_in": "r²SCAN+rVV10", "starting_structure": "a calculated one from the Alexandria database"}, "ground_state": {"method": "r²SCAN+rVV10", "program": "dft", "energy_above_hull_meV_per_atom": 136, "band_gap_eV": 0.0, "band_gap_with_spin_orbit_eV": 0.0, "magnetic_order": "ferromagnetic", "kind_of_order_is_decided_in_this_method": false}, "notes_on_the_results": {"notes": ["It is a half-metal in HSE06: the minority spin has a gap of 2.81 eV, with the Fermi level about 1.9 eV above the gap's lower edge.", "In r²SCAN+rVV10 it is a half-metal too.", "The remaining notes are on the crystal's structure and ground state.", "The crystal's strongest bonds, judged by their lengths, formed layers before its relaxation, and now form a three-dimensional network.", "The magnetic order is undecided, since the lowest states are too close to rank with confidence.", "Spin–orbit coupling takes the ground state's density of states at the Fermi level from 0.35 to 0.09 per eV per atom."], "on_the_method": {"known_error": "In our tests HSE06 and r²SCAN disagreed on which magnets are half-metals, as on Co₂MnSi and Co₂FeSi, and we have no test of one spin's gap against measurement."}}, "run_times": {"this_property": ["HSE06 single point with band energies, 2 runs (4 atoms, 98 k-points, bands at 6 k-points, spin-polarised): 2.8 to 5.5 min each on 16 vCPUs (Intel Xeon).", "PBEsol+U single point, 3 runs (4 atoms, 25 k-points, spin-polarised): 6 to 8 s each on 4 vCPUs (Intel Xeon), summing to 21 s.", "PBEsol+U search for the lowest filling of the orbitals (4 atoms, 25 k-points, spin-polarised, light settings): 7 s on 4 vCPUs (Intel Xeon).", "HSE06 single point with band energies, with its SCF unconverged, 4 runs (4 atoms, 98 k-points, bands at 6 k-points, spin-polarised): 64 s to 1.9 min each on 16 vCPUs (Intel Xeon), summing to 5.2 min.", "Together these used 3.6 vCPU-hours."]}}